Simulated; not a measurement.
{"formula": "CH4NaO7P2Sm", "space_group": "P2_1/c", "property": "refractive index and optical absorption", "method": {"name": "r²SCAN+rVV10 by independent particles, moved to HSE06's gap, without excitons, local fields, phonons or spin–orbit coupling", "program": "our DFT code", "known_error": "We have no test with 4f electrons held in the core, and in our tests on 54 other crystals with direct gaps over 1.2 eV, it missed the refractive index measured below the gap by 3% on average."}, "notes": ["The 4f electrons of Sm are held in the core, so every transition from or to them is missing, and the real crystal can absorb light below these onsets.", "The onsets share the error of HSE06's gap. In our tests on 19 crystals other than halides to which it gave over 6 eV, HSE06 missed the measured gap, mostly an edge of absorption, by 0.65 eV on average, and was usually too narrow.", "The remaining notes are on the crystal's structure and ground state.", "Sm is calculated as trivalent, with its 4f electrons held in the core, so their moment and levels are left out. Its PAW file is pslibrary's, regenerated with an added f projector that was set by agreement with VASP.", "Sm's empty 4f level may really lie below the conduction band, and narrow the gap.", "The gap in r²SCAN+rVV10 is usually too narrow, unless a real 4f level lies inside it."], "values": {"refractive_index_at_long_wavelengths": 1.67, "electronic_permittivity": 2.8, "refractive_index_at_589_nm": 1.69, "refractive_index_at_589_nm_by_polarisation": {"at 41° from a": 1.67, "along b": 1.69, "at 42° from c": 1.7}, "birefringence_at_long_wavelengths": 0.023, "birefringence_at_589_nm": 0.024, "abbe_number": 68, "onset_of_direct_absorption_at_1_per_μm_eV": 7.63, "onset_above_band_gap_eV": 0.36, "onset_of_direct_absorption_at_10_per_μm_eV": 8.17, "direct_absorption_at_589_nm_per_μm": 0, "efficiency_of_an_ideal_solar_cell_0.5_μm_thick_by_direct_absorption_percent": 0.0}, "structure": {"cell": {"a": 6.662, "b": 14.883, "c": 6.66, "beta": 90.45}, "sites": [["Na", "4e", 0.1905, 0.0307, 0.135], ["Sm", "4e", 0.3258, 0.5969, 0.1052], ["H", "4e", -0.0032, 0.1955, 0.2498], ["H", "4e", 0.1443, 0.7095, 0.4353], ["H", "4e", 0.1843, 0.2074, 0.8935], ["H", "4e", 0.317, 0.2462, 0.6813], ["C", "4e", 0.291, 0.1879, 0.7772], ["P", "4e", 0.175, 0.0998, 0.6326], ["P", "4e", 0.4702, 0.6598, 0.6066], ["O", "4e", 0.0083, 0.6391, 0.9702], ["O", "4e", 0.0707, 0.6637, 0.3579], ["O", "4e", 0.1319, 0.0208, 0.7744], ["O", "4e", 0.3253, 0.0631, 0.4759], ["O", "4e", 0.3587, 0.598, 0.749], ["O", "4e", 0.3621, 0.7494, 0.5711], ["O", "4e", 0.4873, 0.113, 0.0937]], "relaxed_in": "r²SCAN+rVV10", "starting_structure": "a measured one from the Crystallography Open Database"}, "ground_state": {"method": "r²SCAN+rVV10", "program": "our DFT code", "energy_above_hull_meV_per_atom": 59, "magnetic_order_without_4f_moments": "none"}, "notes_on_the_results": {"notes": ["Every transition is moved up by 1.22 eV, which makes the least direct gap 7.27 eV, as in HSE06. That is also its band gap.", "The transition across r²SCAN+rVV10's least direct gap, at Γ, is forbidden or nearly so: its Kane energy 2|p|²/m is under 0.01 eV. The first transition at that point whose mean Kane energy is 1 eV or more lies 0.54 eV higher.", "Direct absorption that is under 1 per μm, but can still matter in a thick piece, begins at the least direct gap of 7.27 eV.", "Some polarisation reaches 1 per μm at 7.61 eV, and at 7.79 eV all of them do, a spread of 0.18 eV. The first polarisation lies at 23° from c and the last nearly perpendicular to the bc plane, 71° apart.", "Up to 14 eV, the mean ε₂, smoothed by 0.1 eV, has peaks of 3.9 at 10.3 eV and 3.2 at 13.3 eV."]}, "run_times": {"this_property": ["Our DFT code, HSE06 single point with band energies (64 atoms, 8 k-points, bands at 4 k-points): 3.4 min on 32 vCPUs (AMD EPYC).", "Our DFT code, r²SCAN+rVV10 single point with independent-particle optics (64 atoms, 36 k-points, 18-point k-mesh for the optics, 347 bands, k·p interpolation between the k-points): 73 s on 16 vCPUs (AMD EPYC).", "Our DFT code, r²SCAN+rVV10 single point with independent-particle optics (64 atoms, 36 k-points, 1 k-point for the optics, 133 empty bands): 69 s on 16 vCPUs (AMD EPYC).", "Together these used 2.4 vCPU-hours."]}}